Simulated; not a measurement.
{"formula": "Ta6CrPt", "space_group": "I4/mmm", "property": "orbital make-up of the electronic states", "method": {"name": "r²SCAN, with Löwdin's projections of the states", "program": "our DFT code", "known_error": "In our tests on 61 crystals, our DFT code and VASP agreed within 0.05 eV on a centre and 1 point on a share nine times in ten, but another choice of orbitals often changes a share by 10 to 60% of itself, and typically moves a centre by 0.1 eV, or by 0.3 for an early metal's d and 0.7 for a metal's p."}, "notes": ["Our DFT code projects the states on free atoms' orbitals, made orthogonal by Löwdin's method, and our own script averages over energy, so counts and shares are approximate.", "A shell's centre is the mean energy of the middle 80% of its filled states, over all its element's atoms, and its marks are the means around their 10% and 90% points. Its count includes its share of the bonds, so a formally empty shell has one too.", "Energies are from the Fermi level, and states are counted down to −12 eV, or −17 for Ta 5d and Cr 3d. A shell may have gaps between its marks, so its centre is a mean and needn't be a level. Weight in a distant band can pull a mark far out, and the centre too.", "Densities of states are of both spins, and are converged to about 5%, except beside narrow peaks and in dips. Those at the Fermi level are averaged over about 0.1 eV, so beside a steep edge they take in its tail.", "The rest of the states lies in shells that aren't named, such as most elements' outer s, or in no orbital, as between the atoms. Most metals' empty p shells aren't projected on, so their neighbours' counts and shares take in part of that weight.", "These states are calculated without spin–orbit coupling, which would split Pt 5d and Ta 5d.", "The remaining notes are on the crystal's structure and ground state.", "r²SCAN puts the magnetic metals Cr, Fe and Co too low in energy beside many of their compounds, so one that has been made can seem unstable, most of all where that element is among its competing phases."], "values": {"filled_shells": {"Ta 5d": {"electrons_per_atom": 4.0, "centre_eV": -2.21, "lower_mark_eV": -4.8, "upper_mark_eV": -0.6}, "Cr 3d": {"electrons_per_atom": 5.3, "centre_eV": -1.38, "lower_mark_eV": -3.5, "upper_mark_eV": -0.5}, "Pt 5d": {"electrons_per_atom": 8.7, "centre_eV": -4.85, "lower_mark_eV": -5.6, "upper_mark_eV": -2.5}}, "states_at_the_fermi_level_per_eV_per_atom": 0.58, "mean_states_per_eV_per_atom_in_ranges_from_the_fermi_level": {"−1.5 to 0 eV": 1.17, "−0.3 to 0 eV": 0.69, "0 to 0.3 eV": 0.56, "0 to 1.5 eV": 0.71}, "shares_at_the_fermi_level_percent": {"Ta 5d": 60, "Cr 3d": 15, "Pt 5d": 10, "the rest": 15}, "states_at_the_fermi_level_per_eV_per_atom_of_its_element": {"Ta 5d": 0.46, "Cr 3d": 0.7, "Pt 5d": 0.46}}, "structure": {"cell": {"a": 4.538, "c": 13.089}, "sites": [["Ta", "4e", 0, 0, 0.2476], ["Ta", "8g", 0, 0.5, 0.1213], ["Cr", "2a", 0, 0, 0], ["Pt", "2b", 0, 0, 0.5]], "relaxed_in": "r²SCAN", "starting_structure": "a calculated one from the Alexandria database"}, "ground_state": {"method": "r²SCAN", "program": "our DFT code", "energy_above_hull_meV_per_atom": 113, "magnetic_order": "none"}, "notes_on_the_results": {"notes": ["Within 1.5 eV of the Fermi level the density of states, per eV and atom and averaged over about 0.1 eV, is highest (1.56) at −0.80 eV. It stays above half of that from −1.93 to −0.43 eV, which reaches beyond those 1.5 eV. Within 1.5 eV of the Fermi level it is lowest (0.37) at +1.10 eV."]}, "run_times": {"this_property": ["Our DFT code, r²SCAN single point with density of states (8 atoms, 8×8×8 k-mesh, 15×15×15 k-mesh for the density of states): 16 s on 16 vCPUs (AMD EPYC)."]}}